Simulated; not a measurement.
{"formula": "Na4Ac3SbS8", "space_group": "R-3m", "property": "band gap", "method": {"name": "HSE06, without phonons or spin–orbit coupling, but for the values that name the coupling", "program": "dft", "known_error": "In our tests on 150 semiconductors to which it gave 1 to 4 eV, HSE06 missed the measured gap by 0.3 eV on average, and was up to about 1 eV too narrow in ionic ones."}, "notes": ["Whether the gap is direct is left open, since the calculated cell is nearly 4 copies of a smaller one, whose bands it folds together.", "The change that spin–orbit coupling makes to the gap is from HSE06 made self-consistent with it."], "values": {"band_gap_eV": 2.56, "gap_type": null, "least_direct_gap_eV": null, "band_gap_with_spin_orbit_eV": 2.52}, "structure": {"cell": {"a": 8.502, "c": 19.809}, "sites": [["Na", "3a", 0, 0, 0], ["Na", "9e", 0.5, 0, 0], ["Ac", "9d", 0.5, 0, 0.5], ["Sb", "3b", 0, 0, 0.5], ["S", "6c", 0, 0, 0.2496], ["S", "18h", 0.1584, 0.8416, 0.5802]], "relaxed_in": "r²SCAN+rVV10", "starting_structure": "a calculated one from the Alexandria database"}, "ground_state": {"method": "r²SCAN+rVV10", "program": "dft", "energy_above_hull_meV_per_atom": 40, "band_gap_eV": 2.21, "band_gap_with_spin_orbit_eV": 2.17, "magnetic_order": "none"}, "run_times": {"this_property": ["HSE06 single point with band energies (16 atoms, 3×3×3 k-mesh, bands at 3 k-points): 31 s on 32 vCPUs (Intel Xeon).", "HSE06 single point (16 atoms, 2×2×2 k-mesh): 21 s on 16 vCPUs (Intel Xeon).", "HSE06+SOC single point (16 atoms, 2×2×2 k-mesh): 3.9 min on 32 vCPUs (Intel Xeon).", "Together these used 2.4 vCPU-hours."]}}